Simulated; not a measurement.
{"formula": "Ti4CSe5", "space_group": "C2/m", "property": "Bader charges", "method": {"name": "r²SCAN, with Bader's analysis of the density", "program": "our DFT code", "known_error": "In our tests on over 100 crystals, our DFT code's and VASP's mean charges of an element differed by 0.01 e in the median, and by about 0.3 e at most, in perchlorates, where our DFT code's match a calculation with all the electrons."}, "notes": ["Sites are numbered by element in the order of the structure's list, and are given only where an element's atoms differ by 0.05 e or more.", "A Bader charge is not an oxidation state: in a salt it's usually smaller, and in an alloy it also counts how the atoms share the space.", "Our own script averages the atoms' charges, and gives any maximum of the density on a bond between two like atoms of a non-metal or metalloid to those atoms.", "Electrons between the atoms, as in an electride, count as an atom's unless the density has a maximum there."], "structure": {"cell": {"a": 15.676, "b": 3.402, "c": 7.082, "beta": 102.25}, "sites": [["Ti", "4i", 0.1386, 0, 0.0684], ["Ti", "4i", 0.4992, 0, 0.2145], ["C", "2a", 0, 0, 0], ["Se", "2c", 0, 0, 0.5], ["Se", "4i", 0.3326, 0, 0.1738], ["Se", "4i", 0.338, 0, 0.6679]], "relaxed_in": "r²SCAN", "starting_structure": "a calculated one from the Alexandria database"}, "values": {"mean_charges_e": {"Ti": 1.66, "C": -2.06, "Se": -0.91}, "charges_of_unlike_sites_e": {"Se1": -0.93, "Se2": -0.95, "Se3": -0.86}, "mean_basin_volumes_Å3": {"Ti": 9.5, "C": 15.2, "Se": 26.3}}, "ground_state": {"method": "r²SCAN", "program": "our DFT code", "energy_above_hull_meV_per_atom": 74, "magnetic_order": "none"}, "run_times": {"this_property": ["Our DFT code, r²SCAN single point with Bader charges (10 atoms, 576 k-points): 16 s on 16 vCPUs (AMD EPYC)."]}}